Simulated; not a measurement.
{"title": "Pt dissolved in Ta₂C", "series": ["Guests in Ta₂C, between the sites", "Guests in Ta₂C, on the C site", "Guests in Ta₂C, on the Ta site", "Pt in conducting carbides, between the sites", "Pt in conducting carbides, on a metal's site", "Pt in conducting carbides, on a non-metal's site"], "method": "Plane-wave PAW DFT in our DFT code, in a neutral periodic cell of the ideal crystal, of fixed size, at 0 K, with no zero-point energy or spin–orbit coupling. The learned potential PET-OMat-S 1.0 proposed starting structures, and gives none of the values. r²SCAN relaxed them with quicker settings: a 2×2×2 k-mesh, a smearing of 0.2 eV, coarser grids, larger cores for a host's late metals, and plane waves that fade out around 390 eV. r²SCAN's energies are single points at those structures, on a 6×6×6 mesh (interpolated from a coarser one) with that cutoff at 570 eV and a search for lower electronic and magnetic states, and are extrapolated from a smearing of 0.1 eV to none. PBEsol, RPBE and optB86b-vdW gave single points on the coarse mesh, with spin only where r²SCAN has moments and with those structures stretched to each one's own lattice, and take r²SCAN's correction for the mesh. Tantalum has 13 valence electrons.", "definitions": "A solution energy is that of putting one guest atom in the crystal, and is positive where that costs energy. The guest comes from face-centred cubic Pt. A removed host atom goes to a reservoir at either of two limits. Each is where the host meets that pure element (body-centred cubic Ta; diamond) or, if that comes first, where the other element's vacancies cost nothing. Each method has its own limits, which are named as in r²SCAN. These are outer bounds, which ignore antisites, the host's other compounds and any that the guest would form. A relaxation volume is by how much the defect would swell the crystal at a fixed shape (which the bulk modulus also assumes), from the cell's pressure. The strain energy is roughly what that swelling would take off the solution energy, and hasn't been taken off. A route's highest saddle includes the making of any vacancy, and so is its activation energy in equilibrium, along its easiest direction. Routes and sites that aren't listed aren't compared, and may be lower.", "known_errors": "These solution energies haven't been checked against measurements. Interstitials' barriers in compounds haven't been checked against measurements. In compounds, activation energies were on average 51% off the measured ones, and 9 of 10 were too high. That misses our mark for the values. In tests, a final mesh 1.6 times as dense moved 9 solution energies by 0.03 eV on average (0.9% of their size, and 0.06 eV at most). Cells of twice the size moved 15 solution energies by 0.05 eV on average (1.4% of their size, and 0.19 eV at most). VASP in our DFT code's place moved 9 solution energies by 0.01 eV on average (0.3% of their size, and 0.03 eV at most).", "doubts": ["Some of these results are doubtful; see the notes after them."], "host": {"name": "Ta₂C", "structure": "anti-CdI₂ type", "space_group": "P-3m1 (164)", "r²SCAN lattice constants, Å": [3.11, 3.11, 4.942], "r²SCAN bulk modulus, GPa": 270, "supercell": "108 sites, at least 11.85 Å from their images", "formation energy, eV per atom": {"r²SCAN": -0.73, "PBEsol": -0.67, "RPBE": -0.66, "optB86b-vdW": -0.66}, "r²SCAN mean Bader charges, e": {"Ta": 1.0, "C": -2.0}, "r²SCAN chemical potentials, in eV from the pure elements'": {"Ta-rich": {"Ta": 0.0, "C": -2.19}, "C-rich": {"Ta": -1.1, "C": 0.0}}}, "sites": {"on the Ta site": {"solution energy, eV": {"against pure Ta": {"r²SCAN": 2.39, "PBEsol": 2.14, "RPBE": 2.19, "optB86b-vdW": 2.14}, "Ta-rich": {"r²SCAN": 2.39, "PBEsol": 2.14, "RPBE": 2.19, "optB86b-vdW": 2.14}, "C-rich": {"r²SCAN": 1.29, "PBEsol": 1.15, "RPBE": 1.2, "optB86b-vdW": 1.15}}, "agreement": "r²SCAN, PBEsol, RPBE and optB86b-vdW put its value against pure Ta from 2.14 to 2.39 eV, a spread of 10% of r²SCAN's value.", "in r²SCAN": {"guest's nearest atoms' distances, Å": {"C": [2.33, 2.33, 2.33], "Ta": [2.91, 2.91, 2.91]}, "guest's moment, μB": 0.0, "relaxation volume, Å³": -1.9, "those distances in the perfect crystal, Å": {"C": [2.19, 2.19, 2.19]}, "guest's distance from the site, Å": 0.15, "largest move of a host atom, Å": 0.06, "strain energy of the fixed cell, eV": 0.0, "atoms around the guest (x y z from it, Å)": "C 1.59 -0.92 1.43; C -1.60 -0.92 1.43; C 0.00 1.84 1.43; Ta 0.00 -1.78 -2.29; Ta 1.54 0.89 -2.29; Ta -1.55 0.89 -2.29; Ta 1.55 -2.66 0.16; Ta 3.08 -0.01 0.16; Ta -1.55 -2.66 0.16; Ta 1.52 2.67 0.16; Ta -3.08 -0.01 0.16; Ta -1.53 2.68 0.16; Ta 0.00 -1.76 2.64; Ta 1.53 0.88 2.64; Ta -1.53 0.88 2.64"}}, "on the C site": {"solution energy, eV": {"against pure C": {"r²SCAN": 6.61, "PBEsol": 6.37, "RPBE": 6.18, "optB86b-vdW": 6.32}, "Ta-rich": {"r²SCAN": 4.42, "PBEsol": 4.37, "RPBE": 4.19, "optB86b-vdW": 4.33}, "C-rich": {"r²SCAN": 6.61, "PBEsol": 6.37, "RPBE": 6.18, "optB86b-vdW": 6.32}}, "agreement": "r²SCAN, PBEsol, RPBE and optB86b-vdW put its value against pure C from 6.18 to 6.61 eV, a spread of 7% of r²SCAN's value.", "in r²SCAN": {"guest's nearest atoms' distances, Å": {"Ta": [2.34, 2.34, 2.34, 3.02, 3.02, 3.02, 3.03, 3.03, 3.03]}, "guest's Bader charge, e": -1.94, "guest's Bader volume, Å³": 21.5, "guest's moment, μB": 0.0, "relaxation volume, Å³": 18.2, "those distances in the perfect crystal, Å": {"Ta": [2.19, 2.19, 2.19, 2.19, 2.19, 2.19]}, "guest's distance from the site, Å": 1.26, "largest move of a host atom, Å": 0.55, "strain energy of the fixed cell, eV": 0.19, "atoms around the guest (x y z from it, Å)": "Ta 2.03 -1.17 0.09; Ta 0.00 2.34 0.09; Ta -2.03 -1.17 0.09; Ta 0.00 -1.78 2.43; Ta -1.54 0.89 2.43; Ta 1.54 0.89 2.43; Ta 0.00 -1.80 -2.44; Ta -1.56 0.90 -2.44; Ta 1.56 0.90 -2.44; C -1.59 -2.76 -1.26; C -1.59 2.76 -1.26; C -3.18 0.00 -1.26; C 3.18 0.00 -1.26; C 1.59 -2.76 -1.26; C 1.59 2.76 -1.26"}}, "added, as an interstitial": {"solution energy, eV": {"r²SCAN": 5.36, "PBEsol": 4.98, "RPBE": 5.02, "optB86b-vdW": 4.99}, "agreement": "r²SCAN, PBEsol, RPBE and optB86b-vdW put it from 4.98 to 5.36 eV, a spread of 7% of r²SCAN's value.", "in r²SCAN": {"form": "The guest lies off the sites, 1.33 Å from the nearest. Empty or shared site: C (1.3 Å from the guest). An atom of C (3.7 Å from the guest) lies off the sites, 2.14 Å from an atom of Ta.", "guest's nearest atoms' distances, Å": {"Ta": [2.34, 2.34, 2.34, 2.96, 2.96, 2.96]}, "guest's Bader charge, e": -1.97, "guest's Bader volume, Å³": 21.4, "guest's moment, μB": 0.0, "relaxation volume, Å³": 21.4, "atoms around the guest (x y z from it, Å)": "Ta -2.03 -1.17 0.00; Ta 0.00 2.34 0.00; Ta 2.03 -1.17 0.00; Ta -1.55 0.89 2.36; Ta 0.00 -1.79 2.36; Ta 1.55 0.89 2.36; Ta -1.55 0.90 -2.48; Ta 0.00 -1.79 -2.48; Ta 1.55 0.90 -2.48; C -3.20 0.00 -1.32; C -1.60 2.77 -1.32; C 1.60 -2.77 -1.32; C 1.60 2.77 -1.32; C -1.60 -2.77 -1.32; C 3.20 0.00 -1.32", "strain energy of the fixed cell, eV": 0.26}}}, "compared": {"Ta-rich": {"lowest of these sites": {"r²SCAN": "Ta site", "PBEsol": "Ta site", "RPBE": "Ta site", "optB86b-vdW": "Ta site"}, "each route's highest saddle over the guest on its lowest site, eV": {"as an interstitial": {"r²SCAN": 6.72, "PBEsol": 6.47, "RPBE": 6.33, "optB86b-vdW": 6.37}, "by Ta vacancies": {"r²SCAN": 7.53, "PBEsol": 7.47, "RPBE": 7.06, "optB86b-vdW": 7.27}}, "lowest of these routes": {"r²SCAN": "as an interstitial", "PBEsol": "as an interstitial", "RPBE": "as an interstitial", "optB86b-vdW": "as an interstitial"}}, "C-rich": {"lowest of these sites": {"r²SCAN": "Ta site", "PBEsol": "Ta site", "RPBE": "Ta site", "optB86b-vdW": "Ta site"}, "each route's highest saddle over the guest on its lowest site, eV": {"as an interstitial": {"r²SCAN": 7.81, "PBEsol": 7.47, "RPBE": 7.32, "optB86b-vdW": 7.37}, "by Ta vacancies": {"r²SCAN": 6.44, "PBEsol": 6.47, "RPBE": 6.07, "optB86b-vdW": 6.27}}, "lowest of these routes": {"r²SCAN": "by Ta vacancies", "PBEsol": "by Ta vacancies", "RPBE": "by Ta vacancies", "optB86b-vdW": "by Ta vacancies"}}}, "notes_on_the_results": {"doubts": ["The route as an interstitial has doubts, which its own record lists.", "The route by Ta vacancies has doubts, which its own record lists."]}, "run_times": ["r²SCAN relaxation of the perfect supercell, in our DFT code (108 atoms): 64 s on 16 vCPUs (AMD EPYC).", "r²SCAN single points at the full cutoff, on the fine mesh with a search for lower electronic states, and on the coarse mesh, in our DFT code, 3 runs (108 atoms): 375 to 573 s each on 32 vCPUs (AMD EPYC).", "single points in PBEsol, RPBE, optB86b-vdW, in our DFT code, 3 runs (108 atoms): 182 to 240 s each on 8 vCPUs (AMD EPYC, AMD EPYC 9755, Intel Xeon).", "relaxations of a reference crystal or molecule in each functional, in our DFT code, 8 runs (1 to 8 atoms): 9 to 325 s each on 8 vCPUs (AMD EPYC, Intel Xeon).", "a search for single sites' forms with the learned potential PET-OMat-S 1.0, which only proposes structures, 2 runs (108 atoms): 80 to 131 s each on 4 vCPUs (AMD EPYC, Intel Xeon).", "r²SCAN relaxations of one site, in our DFT code, 2 runs (108 atoms): 98 to 259 s each on 8 vCPUs (AMD EPYC, Intel Xeon).", "a search for forms and paths with the learned potential PET-OMat-S 1.0, which only proposes structures, 2 runs (109 atoms): 1,607 to 1,613 s each on 8 vCPUs (AMD EPYC).", "a stretch of the search for the lowest path, which is many r²SCAN relaxations and elastic bands, in our DFT code, 7 runs (109 atoms): 2,203 to 3,593 s each on 16 vCPUs (AMD EPYC, Intel Xeon).", "a search for forms and paths with the learned potential PET-MAD-S 1.6, which only proposes structures (109 atoms): 4,553 s on 8 vCPUs (AMD EPYC).", "a stretch of the search for the lowest path, which is many r²SCAN relaxations and elastic bands, in our DFT code (109 atoms): 134 s on one H100.", "r²SCAN single points at the full cutoff, on the fine mesh with a search for lower electronic states, and on the coarse mesh, in our DFT code, 4 runs (109 atoms): 39 to 50 s each on one H100.", "single points in PBEsol, RPBE, optB86b-vdW, in our DFT code (109 atoms): 32 s on one H100."]}